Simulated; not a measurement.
{"material": "amorphous As₂₃Ag₂₁Ge₉Se₄₇", "family": "selector and phase-change alloys", "design": {"base": "Se", "second": "As", "second_percent": 23, "third": "Ge", "third_percent": 9, "fourth": "Ag", "fourth_percent": 21}, "nominal_atomic_percent": {"Ag": 21.0, "As": 23.0, "Ge": 9.0, "Se": 47.0}, "method": "One cell of this glass, which learned potentials quenched from the melt and DFT then relaxed. One cell's values scatter about the glass's. The melts were cooled under a load, which was chosen to bring six trial glasses near their measured densities. So fast a quench leaves more disorder than a real glass has, and the composition may really crystallise or unmix. VASP then calculated the cells in r²SCAN+rVV10 at one k-point, without spin. A cell counts as relaxed if no force is over 0.15 eV/Å. A learned potential proposes how the ions follow a strain or a field, and directions in which it slides are pinned. That can leave one cell's modulus a fifth too high. The moduli are Voigt's averages, an upper bound. Neighbours are counted within 0.4 Å of the sum of their covalent radii but not across four-membered rings, and their means are over the atoms. The mean bond length averages each kind of bond's median. The formation energy is from the elements' crystals and molecules, whose runs had their own cutoff and k-meshes, with no correction. The electrons' responses are plain r²SCAN's. The spectrum is of independent electrons on a finer mesh, with the empty bands raised by HSE06's shift. Tauc's line is fitted where α is 100,000 to 400,000 per cm. The index is at 1550 nm, from that spectrum alone. The index leaves out the defects' absorption, below the Tauc gap or under 0.25 eV in r²SCAN. A nearly gapless cell's index can be a fifth from the others'.", "check_against_measurements": {"summary": "Against measurements on chalcogenide films and glasses, this method's mean error, and its root-mean-square error in a change, were: density 3% low and 4% (32 cases, and 1 with no value); Young's modulus 14% low and 20% (32 cases); index 7% high and 11% (18 cases); dielectric constant κ 4% high and 24% (8 cases, and 2 with no value); Tauc gap 22% low and 29% (27 cases). Over amorphous materials of all sorts, they were 1% high and 2% for 50 bond lengths, and 1% high and 13% for 53 coordination numbers. Between like materials the Tauc gap did no better than predicting no change. There were too few cases to judge dielectric constant κ. No formation energy or thermal conductivity was compared.", "properties": {"density": {"bar": "met", "least_change_taken_as_resolved": "10%"}, "Young's modulus": {"bar": "missed, with an error in a change of 20%, against a bar of 13% and 44% for predicting no change", "least_change_taken_as_resolved": "22%"}, "refractive index": {"bar": "missed, with an error in a change of 11%, against a bar of 3.5% and 22% for predicting no change", "least_change_taken_as_resolved": "13%"}, "mean bond length": {"bar": "missed, with an error in a change of 2.7% among films, against a bar of 2% and 22% for predicting no change", "least_change_taken_as_resolved": "4%"}, "mean coordination number": {"bar": "missed, with an error in a change of 13% (15% among films), against a bar of 10% and 69% for predicting no change", "least_change_taken_as_resolved": "17%"}}, "failed": {"Tauc gap, between like materials": "an error in a change of 29%, against a bar of 9% and 24% for predicting no change"}}, "atoms_in_the_cell": {"Ag": 21, "As": 23, "Ge": 9, "Se": 47}, "density_g_per_cm3": 5.697, "youngs_modulus_gpa": 31.626, "mean_coordination": 3.54, "mean_bond_length_angstrom": 2.589, "formation_energy_ev_per_atom": -0.058, "refractive_index": 3.762, "tauc_gap_ev": 0.871, "bulk_modulus_gpa": 30.46, "shear_modulus_gpa": 11.917, "hse06_gap_between_levels_at_gamma_ev": 0.48, "failures": ["It gave no response to a field. Its ε∞ was very uneven or far too large, as a level in the gap can make it, and is left out."], "structure_from_the_learned_potential": {"cubic_cell_side_angstrom": 13.368, "positions_angstrom": {"Ag": [[6.132, 11.442, 3.824], [6.524, 10.868, 1.109], [4.097, 1.06, 8.545], [11.437, 5.894, 2.253], [10.463, 3.121, 11.192], [1.508, 9.582, 9.789], [5.712, 10.705, 11.452], [7.733, 9.045, 3.074], [6.838, 2.096, 8.984], [3.236, 1.594, 13.089], [1.138, 5.98, 3.531], [4.752, 7.152, 9.986], [0.036, 4.318, 8.359], [4.714, 3.998, 12.666], [6.769, 3.732, 5.186], [3.07, 6.148, 6.021], [8.339, 13.182, 9.571], [2.361, 4.175, 1.302], [2.047, 9.291, 3.107], [5.749, 0.252, 6.178], [6.498, 4.913, 10.45]], "As": [[3.933, 8.04, 4.408], [2.036, 1.442, 3.828], [9.054, 3.824, 7.785], [11.316, 2.731, 7.993], [10.487, 8.229, 8.253], [9.221, 12.317, 11.916], [8.897, 0.541, 0.41], [3.317, 12.75, 4.029], [10.014, 6.149, 9.535], [11.19, 2.251, 1.712], [3.855, 2.744, 4.819], [3.768, 9.52, 12.659], [4.13, 10.205, 1.657], [1.257, 13.22, 11.008], [1.115, 0.957, 6.081], [11.528, 11.402, 9.223], [12.118, 9.693, 2.713], [9.525, 7.728, 11.357], [12.872, 8.136, 6.361], [2.471, 8.11, 7.816], [1.427, 6.707, 11.766], [12.614, 0.843, 12.065], [5.206, 5.017, 6.841]], "Ge": [[8.32, 5.473, 0.475], [9.71, 12.496, 2.313], [5.611, 1.237, 12.196], [0.921, 12.034, 1.223], [9.019, 11.101, 6.08], [6.493, 5.38, 3.272], [6.442, 9.212, 7.302], [2.685, 3.699, 11.181], [10.702, 3.315, 4.678]], "Se": [[1.436, 9.563, 6.144], [1.517, 10.041, 12.343], [6.607, 0.232, 0.868], [7.35, 6.891, 12.141], [3.397, 12.439, 1.1], [11.622, 11.997, 12.477], [10.686, 1.1, 9.593], [3.648, 4.69, 3.368], [3.155, 12.853, 6.638], [4.025, 9.538, 8.921], [9.899, 5.162, 5.92], [7.31, 11.847, 7.54], [5.673, 1.551, 3.811], [11.551, 8.028, 4.324], [4.817, 9.959, 5.481], [6.553, 6.566, 8.059], [6.508, 4.087, 1.153], [2.238, 5.625, 9.712], [0.412, 5.942, 6.026], [4.71, 3.665, 8.72], [10.419, 4.768, 13.161], [8.782, 6.5, 2.547], [1.147, 7.477, 1.445], [3.777, 7.007, 12.543], [1.58, 3.182, 6.64], [11.351, 1.438, 5.956], [8.64, 9.146, 9.588], [1.15, 11.671, 3.762], [8.007, 2.012, 6.659], [12.178, 9.085, 9.802], [9.172, 2.662, 2.987], [1.725, 1.901, 9.771], [8.435, 8.847, 5.689], [12.566, 3.715, 3.197], [12.293, 8.104, 0.892], [0.818, 1.23, 0.652], [5.544, 7.579, 2.672], [9.869, 10.144, 1.853], [0.476, 12.132, 8.95], [7.485, 2.643, 11.519], [0.845, 4.453, 12.671], [11.324, 11.343, 6.726], [8.399, 12.687, 4.326], [5.601, 13.047, 10.337], [11.79, 0.097, 2.843], [12.106, 5.375, 10.294], [8.098, 10.309, 12.537]]}}, "structure_relaxed_by_dft": {"cubic_cell_side_angstrom": 13.453, "positions_angstrom": {"Ag": [[6.186, 11.396, 3.814], [6.578, 10.955, 1.087], [4.259, 1.112, 8.585], [11.431, 5.957, 1.991], [10.656, 3.117, 11.131], [1.555, 9.778, 9.869], [5.811, 10.757, 11.482], [7.893, 9.038, 3.132], [7.001, 2.202, 9.1], [3.196, 1.593, 13.199], [1.07, 6.011, 3.649], [4.857, 7.122, 10.103], [13.405, 4.35, 8.274], [4.564, 4.129, 12.852], [6.695, 3.804, 5.338], [3.07, 6.262, 6.014], [8.198, 13.227, 9.741], [2.322, 4.319, 1.432], [2.11, 9.473, 3.112], [5.764, 0.163, 6.078], [6.56, 4.893, 10.725]], "As": [[3.898, 8.244, 4.523], [2.079, 1.531, 3.809], [9.194, 3.824, 7.746], [11.405, 2.643, 7.93], [10.522, 8.131, 8.395], [9.282, 12.382, 11.979], [8.972, 0.524, 0.405], [3.361, 12.886, 3.806], [9.985, 6.108, 9.721], [11.218, 2.28, 1.623], [3.93, 2.787, 4.829], [3.857, 9.585, 12.684], [4.199, 10.262, 1.619], [1.253, 13.339, 11.004], [1.283, 1.023, 6.13], [11.626, 11.385, 9.265], [12.201, 9.789, 2.685], [9.602, 7.732, 11.545], [12.913, 8.289, 6.423], [2.467, 8.18, 7.857], [1.496, 6.713, 11.901], [12.636, 0.701, 12.046], [5.08, 4.98, 7.019]], "Ge": [[8.263, 5.463, 0.516], [9.785, 12.542, 2.286], [5.595, 1.258, 12.356], [0.83, 12.141, 1.264], [9.108, 11.186, 6.117], [6.443, 5.432, 3.373], [6.625, 9.282, 7.401], [2.717, 3.682, 11.129], [10.79, 3.357, 4.616]], "Se": [[1.453, 9.68, 6.242], [1.63, 10.192, 12.44], [6.679, 0.212, 0.915], [7.368, 6.946, 12.271], [3.397, 12.562, 1.193], [11.696, 11.88, 12.411], [10.66, 1.061, 9.567], [3.669, 4.815, 3.498], [3.208, 13.062, 6.769], [4.061, 9.503, 9.005], [9.987, 5.194, 5.883], [7.374, 11.979, 7.554], [5.713, 1.594, 3.802], [11.916, 7.997, 4.213], [4.907, 10.111, 5.661], [6.535, 6.517, 8.067], [6.418, 4.122, 1.221], [2.161, 5.669, 9.779], [0.371, 6.06, 6.171], [4.783, 3.655, 9.018], [10.325, 4.677, 13.19], [8.829, 6.475, 2.572], [1.247, 7.547, 1.567], [3.872, 6.953, 12.627], [1.786, 3.274, 6.741], [11.42, 1.43, 5.84], [8.781, 9.166, 9.742], [1.161, 11.807, 3.797], [7.994, 2.052, 6.691], [12.352, 9.062, 9.813], [9.228, 2.684, 2.949], [1.485, 1.988, 9.809], [8.584, 8.91, 5.729], [12.601, 3.826, 3.096], [12.504, 8.166, 0.902], [0.716, 1.247, 0.531], [5.601, 7.701, 2.847], [9.927, 10.171, 1.818], [0.467, 12.213, 8.93], [7.526, 2.558, 11.666], [0.902, 4.529, 12.815], [11.415, 11.426, 6.713], [8.429, 12.696, 4.291], [5.504, 13.123, 10.497], [11.875, 0.085, 2.783], [12.148, 5.324, 10.317], [8.146, 10.386, 12.621]]}}, "run_times": ["melt and quench on the learned potential PET-MAD-S 1.6 (with VASP's single points, to correct its pressure), 6 runs (100 atoms): 5,375 to 5,990 s each on 4 vCPUs (AMD EPYC).", "r²SCAN+rVV10 relaxation in VASP, 6 runs (100 atoms): 526 to 3,872 s each on 16 vCPUs (AMD EPYC, Intel Xeon).", "r²SCAN response to a field in VASP, 2 runs (100 atoms): 3,177 to 3,743 s each on 16 vCPUs (Intel Xeon).", "r²SCAN+rVV10 force constants in VASP, 2 runs (100 atoms): 864 to 915 s each on 16 vCPUs (AMD EPYC).", "r²SCAN+rVV10 elastic constants in VASP, 6 runs (100 atoms): 845 to 2,249 s each on 16 vCPUs (AMD EPYC, Intel Xeon).", "HSE06 levels in VASP, 4 runs (100 atoms): 163 to 311 s each on 16 vCPUs (AMD EPYC, Intel Xeon).", "r²SCAN optical spectrum in VASP, 4 runs (100 atoms): 635 to 1,303 s each on 16 vCPUs (AMD EPYC).", "r²SCAN response to a field in VASP, with no result, 2 runs: 135 to 150 s each on 16 vCPUs (AMD EPYC, Intel Xeon)."]}